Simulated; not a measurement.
{"formula": "SrCa8Sb6", "space_group": "R-3", "property": "electronic permittivity and Born charges", "method": {"name": "HSE06 perturbation theory, with the ions held, on the structure from r²SCAN+rVV10", "program": "dft", "known_error": "In our tests of HSE06 on 19 crystals without moments, the electronic permittivity was typically 2% from the measured one, and at worst 35% too low."}, "notes": ["The indices and the reflectance, at normal incidence, hold well below the gap and above the vibrations, and the polarisability is by Clausius and Mossotti's relation. A single permittivity is a mean over directions, and the single index and the reflectance follow from the mean electronic permittivity. The principal indices are listed lowest first, and the birefringence is their spread.", "Tensors have x along a and y in the plane of a and b, and a Born tensor is that of the atom at its site's listed position, with a row for each direction of the field. An element's sites are numbered in the structure's order.", "The structure's stability wasn't tested in HSE06.", "The values leave out spin–orbit coupling.", "The remaining notes are on the crystal's structure and ground state.", "The gap in r²SCAN+rVV10 is typically 20 to 30% too narrow, by our tests."], "caution": "Some of these results are doubtful; see the notes after them.", "structure": {"cell": {"a": 8.846, "c": 22.796}, "sites": [["Sr", "3a", 0, 0, 0], ["Ca", "6c", 0, 0, 0.3331], ["Ca", "18f", 0.0011, 0.3322, 0.1151], ["Sb", "18f", 0.0009, 0.3378, 0.924]], "relaxed_in": "r²SCAN+rVV10", "starting_structure": "a calculated one from the Alexandria database"}, "values": {"electronic_permittivity": 7.4, "refractive_index": 2.72, "principal_refractive_indices": [2.68, 2.68, 2.798], "birefringence": 0.118, "reflectance_below_the_gap": 0.214, "electronic_polarisability_Å3_per_formula_unit": 83.7, "electronic_permittivity_tensor": [[7.18, 0, 0], [0, 7.18, 0], [0, 0, 7.83]], "born_charges_e": [{"site": "Sr", "mean": 2.18, "tensor": [[2.48, 0, 0], [0, 2.48, 0], [0, 0, 1.58]]}, {"site": "Ca1", "mean": 2.24, "tensor": [[2.5, 0, 0], [0, 2.5, 0], [0, 0, 1.71]]}, {"site": "Ca2", "mean": 1.9, "tensor": [[1.79, 0.01, 0.02], [0.01, 1.76, -0.01], [0, 0, 2.16]]}, {"site": "Sb", "mean": -3.01, "tensor": [[-3.03, 0.01, 0], [0.01, -3.02, -0.01], [0.01, -0.01, -2.99]]}]}, "ground_state": {"method": "r²SCAN+rVV10", "program": "dft", "energy_above_hull_meV_per_atom": 25, "magnetic_order": "none"}, "notes_on_the_results": {"notes": ["Where the gap without exact exchange is narrow or closed, as it is here, HSE06's electronic permittivity can be far off."]}, "run_times": {"this_property": ["HSE06 single point (15 atoms, 2×2×2 k-mesh): 25 s on 16 vCPUs (Intel Xeon).", "HSE06 DFPT permittivity and Born charges with their ground state (15 atoms, 2×2×2 k-mesh, further k-points of its own for the field's response): 5.3 min on 32 vCPUs (Intel Xeon).", "Together these used 3.0 vCPU-hours."]}}